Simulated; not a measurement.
{"formula": "Cs2Rb3KCl6", "space_group": "C2/m", "property": "relaxed structure and formation energy", "method": {"name": "r²SCAN+rVV10", "program": "dft"}, "notes": ["A learned potential took the relaxation's first steps, and DFT finished it. No distortion of lower symmetry was looked for, except any that an order of spins or orbitals brings, so the crystal may be unstable against one.", "The hull is built from a list of measured and predicted phases of these elements, in the same method. Most of those were relaxed by a learned potential and then loosely by DFT, which in a few left the potential's cell as it was.", "A label such as Rb1 counts that element's sites, in the structure's order.", "The formation energy is relative to bcc Cs, bcc Rb, bcc K and Cl₂ molecules.", "Our list of phases has no other structure of this formula, so none was compared.", "The gap of a halide in r²SCAN+rVV10 is typically 25 to 35% too narrow, by our tests."], "structure": {"cell": {"a": 20.433, "b": 4.674, "c": 9.422, "beta": 103.32}, "sites": [["Cs", "4i", 0.3344, 0, 0.1663], ["Rb", "2a", 0, 0, 0], ["Rb", "4i", 0.3322, 0, 0.6613], ["K", "2c", 0, 0, 0.5], ["Cl", "4i", 0.1622, 0, 0.572], ["Cl", "4i", 0.1625, 0, 0.0965], ["Cl", "4i", 0.4957, 0, 0.7378]], "relaxed_in": "r²SCAN+rVV10", "before_relaxation": {"source": "a calculated one from the Alexandria database", "space_group": "C2/m", "cell": {"a": 20.88, "b": 4.793, "c": 9.602, "beta": 103.34}, "sites": [["Cs", "4i", 0.3346, 0, 0.169], ["Rb", "2a", 0, 0, 0], ["Rb", "4i", 0.3333, 0, 0.6633], ["K", "2c", 0, 0, 0.5], ["Cl", "4i", 0.1623, 0, 0.5714], ["Cl", "4i", 0.163, 0, 0.0929], ["Cl", "4i", 0.4965, 0, 0.739]]}}, "values": {"formation_energy_eV_per_atom": -2.275, "energy_above_hull_meV_per_atom": 28, "cohesive_energy_eV_per_atom": 3.34, "band_gap_eV": 5.49, "gap_is_direct": true, "least_direct_gap_eV": 5.49, "density_g_per_cm3": 2.94, "volume_Å3_per_atom": 36.48, "magnetic_order": "none", "dimensions_of_bonding": 3, "is_polar": false, "nearest_neighbours_Å": {"K–Cl": 3.23, "Rb–Cl": 3.23, "Cs–Cl": 3.38}, "neighbours": {"Cs": "6 Cl (1 at 3.38, 2 at 3.39 and 3 at 3.42 Å) [CsCl₆ octahedron, angles 86 to 93°]", "Rb1": "6 Cl (2 at 3.23 and 4 at 3.39 Å) [RbCl₆ octahedron, angles 87 to 93°]", "Rb2": "6 Cl (2 at 3.23, 3 at 3.25 and 1 at 3.38 Å) [RbCl₆ octahedron]", "K": "6 Cl (2 at 3.23 and 4 at 3.25 Å) [KCl₆ octahedron]", "Cl1": "1 K at 3.23 Å, 3 Rb (2 at 3.23 and 1 at 3.38 Å) and 2 Cs at 3.39 Å", "Cl2": "3 Rb (1 at 3.23 and 2 at 3.25 Å) and 3 Cs at 3.42 Å", "Cl3": "2 K at 3.25 Å, 3 Rb (1 at 3.25 and 2 at 3.39 Å) and 1 Cs at 3.38 Å"}, "lowest_mixture_of_other_formulas": [{"formula": "RbCl", "space_group": "Pm-3m", "share_of_atoms": 0.5, "formation_energy_eV_per_atom": -2.282, "structure_is_from": "the Materials Project"}, {"formula": "CsCl", "space_group": "Pm-3m", "share_of_atoms": 0.333, "formation_energy_eV_per_atom": -2.341, "structure_is_from": "the Materials Project"}, {"formula": "KCl", "space_group": "Fm-3m", "share_of_atoms": 0.167, "formation_energy_eV_per_atom": -2.288, "structure_is_from": "the Materials Project"}], "energy_above_that_mixture_meV_per_atom": 28}, "notes_on_the_results": {"notes": ["The RbCl in the mixture lies 5 meV per atom below its usual form, which is in space group Fm-3m (COD 9009736).", "No moments survive from a start with parallel spins.", "The band gap is direct, at Γ."], "on_the_method": {"known_error": "On compounds with a large volume per atom in our tests, it missed measured formation enthalpies by 0.06 eV per atom and volumes by 1.7% on average. Its competing phases and elements may have used any of our builds. Put on one zero, their energies agreed within 0.13 meV per atom in nine of ten, but about one magnetic run in fifty ended in another state."}}, "run_times": {"relaxation_and_ground_state": ["The learned potential PET-MAD, first guess at the structure, which DFT may not use (12 atoms): 10 s on 4 vCPUs (AMD EPYC).", "r²SCAN+rVV10 single point (12 atoms, 25 k-points, spin-polarised): 29 s on 4 vCPUs (Intel Xeon).", "r²SCAN+rVV10 relaxation, 2 runs (12 atoms): 11 s (25 k-points, 5 steps) and 20 s (96 k-points, 2 steps) on 16 vCPUs (Intel Xeon).", "r²SCAN+rVV10 single point with band energies (12 atoms, 25 k-points, bands at 74 k-points): 14 s on 16 vCPUs (Intel Xeon).", "r²SCAN+rVV10 single point with band energies (12 atoms, 25 k-points, bands at 5 k-points): 16 s on 4 vCPUs (Intel Xeon).", "Together these used 16 vCPU-minutes."]}}